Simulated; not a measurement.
{"formula": "Ba3AgF7", "space_group": "Cmcm", "property": "Bader charges", "method": {"name": "r²SCAN, with Bader's analysis of the density", "program": "our DFT code", "known_error": "In our tests on over 100 crystals, our DFT code's and VASP's mean charges of an element differed by 0.01 e in the median, and by about 0.3 e at most, in perchlorates, where our DFT code's match a calculation with all the electrons."}, "notes": ["A Bader charge is not an oxidation state: in a salt it's usually smaller, and in an alloy it also counts how the atoms share the space.", "Our own script averages the atoms' charges, and gives any maximum of the density on a bond between two like atoms of a non-metal or metalloid to those atoms.", "The remaining notes are on the crystal's structure and ground state.", "r²SCAN puts Cu's and Ag's filled d levels too high, so such a compound's gap is typically 1 to 2 eV too narrow, and can close."], "caution": "The crystal's structure or ground state is in some doubt; see the notes after the results.", "structure": {"cell": {"a": 12.986, "b": 7.383, "c": 8.133}, "sites": [["Ag", "4a", 0, 0, 0], ["Ba", "4b", 0, 0.5, 0], ["Ba", "8g", 0.2041, 0.1261, 0.25], ["F", "4c", 0, 0.156, 0.25], ["F", "8g", 0.1248, 0.4539, 0.25], ["F", "16h", 0.1472, 0.1992, 0.5616]], "relaxed_in": "r²SCAN", "starting_structure": "a calculated one from the Alexandria database"}, "values": {"mean_charges_e": {"Ag": 0.72, "Ba": 1.71, "F": -0.84}, "mean_basin_volumes_Å3": {"Ag": 18.7, "Ba": 23.6, "F": 15.0}}, "ground_state": {"method": "r²SCAN", "program": "our DFT code", "energy_above_hull_meV_per_atom": 79, "magnetic_order": "none"}, "notes_on_the_results": {"notes": ["The remaining notes are on the crystal's structure and ground state.", "The crystal's relaxation moved far from the starting structure."]}, "run_times": {"this_property": ["Our DFT code, r²SCAN single point with Bader charges (22 atoms, 90 k-points): 24 s on 4 vCPUs (AMD EPYC)."]}}